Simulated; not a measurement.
{"formula": "AlTiTaO6", "space_group": "P4_2nm", "property": "electronic permittivity and Born charges", "method": {"name": "HSE06 perturbation theory, with the ions held, on the structure from r²SCAN", "program": "dft", "known_error": "In our tests of HSE06 on 19 crystals without moments, the electronic permittivity was typically 2% from the measured one, and at worst 35% too low."}, "notes": ["The indices and the reflectance, at normal incidence, hold well below the gap and above the vibrations, and the polarisability is by Clausius and Mossotti's relation. A single permittivity is a mean over directions, and the single index and the reflectance follow from the mean electronic permittivity. The principal indices are listed lowest first, and the birefringence is their spread.", "Tensors have x along a and y in the plane of a and b, and a Born tensor is that of the atom at its site's listed position, with a row for each direction of the field. An element's sites are numbered in the structure's order.", "The values leave out spin–orbit coupling.", "The remaining notes are on the crystal's structure and ground state.", "The gap in r²SCAN is typically 20 to 30% too narrow, by our tests."], "caution": "Some of these results are doubtful; see the notes after them.", "structure": {"cell": {"a": 4.575, "c": 8.867}, "sites": [["Al", "2a", 0, 0, 0], ["Ti", "2a", 0, 0, 0.3311], ["Ta", "2a", 0, 0, 0.6661], ["O", "4c", 0.1918, 0.1918, 0.1624], ["O", "4c", 0.1955, 0.1955, 0.8379], ["O", "4c", 0.2008, 0.2008, 0.4988]], "relaxed_in": "r²SCAN", "starting_structure": "a calculated one from the Materials Project"}, "values": {"electronic_permittivity": 4.74, "refractive_index": 2.18, "principal_refractive_indices": [2.131, 2.131, 2.266], "birefringence": 0.134, "reflectance_below_the_gap": 0.137, "electronic_polarisability_Å3_per_formula_unit": 12.3, "electronic_permittivity_tensor": [[4.54, 0, 0], [0, 4.54, 0], [0, 0, 5.13]], "born_charges_e": [{"site": "Al", "mean": 3.55, "tensor": [[3.46, -0.47, 0], [-0.47, 3.46, 0], [0, 0, 3.74]]}, {"site": "Ti", "mean": 5.89, "tensor": [[5.56, -0.69, 0], [-0.69, 5.56, 0], [0, 0, 6.55]]}, {"site": "Ta", "mean": 7.04, "tensor": [[6.66, -0.72, 0], [-0.72, 6.66, 0], [0, 0, 7.8]]}, {"site": "O1", "mean": -2.79, "tensor": [[-2.9, -1.54, 0.55], [-1.54, -2.9, 0.55], [0.56, 0.56, -2.57]]}, {"site": "O2", "mean": -2.79, "tensor": [[-2.82, -1.49, -0.63], [-1.49, -2.82, -0.63], [-0.56, -0.56, -2.72]]}, {"site": "O3", "mean": -2.66, "tensor": [[-2.11, -0.79, 0.1], [-0.79, -2.11, 0.1], [0.09, 0.09, -3.76]]}]}, "ground_state": {"method": "r²SCAN", "program": "dft", "energy_above_hull_meV_per_atom": 25, "magnetic_order": "none"}, "notes_on_the_results": {"notes": ["The structure's stability wasn't tested in HSE06. In r²SCAN a vibration at Γ is imaginary, at 28i cm⁻¹."]}, "run_times": {"this_property": ["HSE06 single point (18 atoms, 32 k-points): 15 s on 16 vCPUs (AMD EPYC).", "HSE06 DFPT permittivity and Born charges with their ground state (18 atoms, 32 k-points): 3.4 min on 16 vCPUs (AMD EPYC).", "Together these used 58 vCPU-minutes."]}}